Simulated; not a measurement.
{"formula": "CdTeO3", "space_group": "Pnma", "property": "relaxed structure and ground state", "method": {"name": "r²SCAN0", "program": "dft", "in_general": "The crystal is relaxed with density functional theory in a plane-wave PAW code, using r²SCAN0, a hybrid of r²SCAN with a quarter of exact exchange, with spin. DFT starts from a learned potential's guess (PET-MAD or PET-OMat) where that lies near the starting structure, and from the starting structure too where the guess goes far. A few collinear magnetic orders are tried wherever a moment survives, and the relaxation keeps the starting symmetry unless such an order lowers it. All this is at 0 K, for perfectly ordered crystals, without zero-point energy, spin–orbit coupling, a Hubbard U or long-range dispersion forces. Here r²SCAN relaxes each crystal first and searches its magnetic orders. r²SCAN0 then relaxes it again on a coarser k-mesh, and its energy is corrected to the usual mesh by the change that r²SCAN shows between the two. In HSE06, where we tested it, that leaves an error of about 2 meV per atom in an insulator, and up to 20 in a metal. Where both functionals give a crystal no moments and a gap of over 0.15 eV, and r²SCAN shows that the coarser mesh displaces its structure, that is corrected in the same way.", "caveats": ["Here k is in the reciprocal axes of the conventional cell. r²SCAN0 is meant for wide gaps. In our tests, those that it put under 5 eV were 0.8 eV too wide on average."]}, "structure": {"cell": {"a": 7.477, "b": 14.491, "c": 11.019}, "sites": [["Cd", "8d", 0.032, 0.0012, 0.2335], ["Cd", "8d", 0.2177, 0.1328, 0.9769], ["Te", "4c", 0.1921, 0.25, 0.2304], ["Te", "4c", 0.4202, 0.25, 0.7284], ["Te", "8d", 0.1978, 0.0846, 0.5008], ["O", "4c", 0.1485, 0.25, 0.8525], ["O", "4c", 0.3447, 0.25, 0.0971], ["O", "8d", 0.0253, 0.6509, 0.3307], ["O", "8d", 0.0575, 0.1521, 0.1718], ["O", "8d", 0.081, 0.594, 0.0756], ["O", "8d", 0.136, 0.5198, 0.5906], ["O", "8d", 0.2357, 0.5098, 0.8682]], "relaxed_in": "r²SCAN0", "starting_structure": "a measured one from the Crystallography Open Database", "before_relaxation": {"space_group": "Pnma", "cell": {"a": 7.458, "b": 14.522, "c": 11.046}, "sites": [["Cd", "8d", 0.0352, 0.0007, 0.2329], ["Cd", "8d", 0.2169, 0.133, 0.98], ["Te", "4c", 0.1909, 0.25, 0.2336], ["Te", "4c", 0.4254, 0.25, 0.7301], ["Te", "8d", 0.194, 0.085, 0.5002], ["O", "4c", 0.16, 0.25, 0.8448], ["O", "4c", 0.3478, 0.25, 0.0982], ["O", "8d", 0.0145, 0.6492, 0.3335], ["O", "8d", 0.0596, 0.1525, 0.1743], ["O", "8d", 0.0875, 0.5951, 0.074], ["O", "8d", 0.1376, 0.5192, 0.5932], ["O", "8d", 0.2314, 0.508, 0.8686]]}}, "values": {"volume_Å3_per_atom": 14.92, "density_g_per_cm3": 6.41, "formation_energy_eV_per_atom": -1.206, "band_gap_eV": 4.91, "least_direct_gap_eV": 5.0, "magnetic_order": "none"}, "measured": ["Measured at 293 K: a = 7.458 Å, b = 14.522 Å and c = 11.046 Å (Poupon et al., Dalton Transactions, 2017; COD 7041643). The relaxed volume is 0.2% smaller. In the measured cell, the relaxed fractional coordinates put every atom within 0.13 Å of its measured place."], "notes_on_the_results": {"notes": ["Relaxed CdTeO₃: space group Pnma, 80 atoms in the primitive cell, 14.92 Å³ per atom, 6.41 g/cm³", "Neighbours: Cd1 has 7 O (6 at 2.25 to 2.45 and 1 at 2.95 Å). Cd2 has 7 O at 2.24 to 2.52 Å. Te1 and Te3 have 3 O at 1.85 to 1.89 Å [TeO₃ trigonal pyramid]. Te2 has 4 O (2 at 1.87, 1 at 1.93 and 1 at 2.45 Å) [TeO₃ trigonal pyramid]. O1 has 2 Te at 1.93 and 2.45 Å and 2 Cd at 2.24 Å. O2, O3, O4 and O5 have 1 Te at 1.85 to 1.87 Å and 2 Cd at 2.25 to 2.52 Å. O6 has 1 Te at 1.87 Å and 3 Cd (2 at 2.33 and 1 at 2.95 Å). O7 has 1 Te at 1.89 Å and 3 Cd (1 at 2.29, 1 at 2.30 and 1 at 2.39 Å). The shortest Cd–Cd distance is 3.40 Å.", "Formation energy: −1.206 eV per atom, from hcp Cd (space group P6_3/mmc), trigonal Te (space group P3_121) and O₂ molecules.", "Magnetism: no moments.", "r²SCAN had relaxed the crystal to 15.12 Å³ per atom.", "Band gap (r²SCAN0): 4.91 eV, indirect, from Γ to a point near k = (0.26, 0, 0). At their nearest, the two edges' k-points lie 0.21 Å⁻¹ apart. The least direct gap is 5.00 eV, at a point near k = (0.17, 0, 0). On this structure r²SCAN's gap is 3.13 eV, and its least direct gap is 3.21 eV. Here k is in the reciprocal axes of the conventional cell. r²SCAN0 is meant for wide gaps. In our tests, those that it put under 5 eV were 0.8 eV too wide on average."]}, "run_times": {"this_calculation": ["The learned potential PET-MAD, first guess at the structure, which DFT may not use (80 atoms): 26 s on 4 vCPUs (AMD EPYC).", "r²SCAN single point, 3 runs (80 atoms): from 27 s to 72 s (both of those: 36 k-points) on 16 vCPUs, summing to 2.1 min.", "r²SCAN single point (80 atoms, 4 k-points): 31 s on 4 vCPUs (AMD EPYC).", "r²SCAN relaxation (80 atoms, 12 k-points, 8 steps): 41 s on 16 vCPUs (AMD EPYC).", "r²SCAN0 relaxation (80 atoms, 4 k-points, 8 steps): 3.6 min on 32 vCPUs (AMD EPYC).", "r²SCAN single point with band energies, 4 runs (80 atoms, 12 k-points): from 31 s (bands at 7 k-points) to 1.7 min (bands at 29 k-points) on 16 vCPUs, summing to 3.4 min.", "r²SCAN0 single point with band energies (80 atoms, 4 k-points, bands at 3 k-points): 77 s on 32 vCPUs (AMD EPYC).", "Together these used 4.3 vCPU-hours."]}}